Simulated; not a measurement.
{"formula": "AuAsO4", "space_group": "C2/c", "property": "point defect", "of": {"defect": "F on O's site", "site": ["O", "8f", 0.0212, 0.2291, 0.0743]}, "method": {"name": "HSE06 supercell at one k-point, with the atoms held where r²SCAN left them after a search in PBEsol, and corrected for its size", "program": "VASP 6.6.1, with our DFT code for the band gap and the permittivities, and pydefect 0.10.1 for the correction", "known_error": "Twenty donors' levels were 0.13 eV from measured ones on average, but the eight deeper than 0.1 eV were 0.3 off and the worst 1.2."}, "notes": ["Charges from +1 to −1 were calculated, in a supercell of 48 atoms whose images lie 9.8 Å apart. There, at one mean-value k-point, away from Γ, VASP relaxed eleven defect structures with PBEsol, and then, with r²SCAN, the best at each charge that the defect held. A relaxation stops, often at its first step in the second functional, once it is predicted to gain under 4 meV more in the first or 8 meV in the second, and that gain is counted. One that runs out of steps may have up to 50 meV left. The size correction (after Kumagai and Oba) uses a static permittivity of 5.1 to 6.9 by axis. Of two sites it is on the one that is lowest at a charge of +1, by 0.16 eV in PBEsol. Its other charges were started only there, and on another site its levels may differ.", "Only the nearest neighbours are listed, so longer bonds may be left out.", "The remaining notes are on the crystal's structure and ground state.", "In our tests on compounds of Rh, Ir, Pd, Pt or Au with oxygen or a halogen, the gap in r²SCAN was typically 30 to 50% narrower than HSE06's, which may itself be too wide."], "caution": "Some of these results are doubtful; see the notes after them.", "values": {"host_band_gap_eV": 3.72, "stable_charges": [1, 0, -1], "transition_levels": [{"charges": "+1/0", "above_valence_band_eV": 1.81, "below_conduction_band_eV": 1.9}, {"charges": "0/-1", "above_valence_band_eV": 3.05, "below_conduction_band_eV": 0.67}]}, "structure": {"cell": {"a": 8.031, "b": 5.879, "c": 7.849, "beta": 96.33}, "sites": [["Au", "4c", 0.25, 0.25, 0], ["As", "4e", 0, 0.0658, 0.25], ["O", "8f", 0.0212, 0.2291, 0.0743], ["O", "8f", 0.1808, 0.0861, 0.7826]], "relaxed_in": "r²SCAN", "starting_structure": "a calculated one from the Materials Project"}, "ground_state": {"method": "r²SCAN", "program": "our DFT code", "energy_above_hull_meV_per_atom": 0, "magnetic_order": "none"}, "notes_on_the_results": {"notes": ["VASP then ran HSE06 on three of the defect's structures and on the perfect cell, with the atoms held. Those are the states that were stable in r²SCAN or might become so, and the hybrid hasn't tested any other charge. The valence-band top is the perfect cell's highest level, moved by r²SCAN's step from its k-point to the true top, and the gap of 3.7 eV is HSE06's by our DFT code. These values leave out spin–orbit coupling, which widens the ground state's gap by 0.02 eV.", "As the Fermi level rises through the gap, the defect's charge goes from +1 to 0, then −1. (+1/0) lies 1.81 eV above the valence-band top and 1.90 eV below the conduction-band bottom. (0/−1) lies 3.05 eV above the valence-band top and 0.67 eV below the conduction-band bottom.", "Counting from the valence-band top, the study from r²SCAN's energies, in the same gap, has (+1/0) at 1.92 eV; (0/−1) at 2.76 eV.", "At a charge of +1, it has 1 As at 1.86 Å and 1 Au at 2.09 Å, where O had 1 As at 1.70 Å and 1 Au at 1.99 Å. At a charge of 0, with one unpaired electron and 61% of the atoms' spin on one Au, it has 1 As at 1.74 Å, where O had 1 As at 1.70 Å and 1 Au at 1.99 Å (of which 1 Au is now 2.46 Å away), and lies 0.4 Å off the site. At a charge of −1, it has 1 As at 1.82 Å, where O had 1 As at 1.70 Å and 1 Au at 1.99 Å (of which 1 Au is now 2.92 Å away), and lies 1.1 Å off the site.", "HSE06 often makes so wide a gap too narrow, by a few tenths of an eV or, in the widest, by over 2 eV, so levels may lie further from one edge or both than is given, and one just inside the true gap may be missed."]}, "run_times": {"this_property": ["Our DFT code, r²SCAN single point (12 atoms, 48 k-points): 9 s on 4 vCPUs (AMD EPYC).", "Our DFT code, HSE06 single point with band energies (12 atoms, 48 k-points, bands at 3 k-points): 54 s on 16 vCPUs (AMD EPYC).", "Our DFT code, r²SCAN single point with band energies (12 atoms, 108 k-points, bands at 4 k-points): 12 s on 4 vCPUs (AMD EPYC).", "Our DFT code, r²SCAN DFPT Γ-point phonons, permittivity and Born charges with their ground state (12 atoms, 96 k-points, further k-points of its own for the field's response): 31 s on 16 vCPUs (AMD EPYC).", "pydefect, finite-size charge corrections, 12 runs: 2 to 3 s each on 4 vCPUs, summing to 25 s.", "Its runs, timed or not, include those on the perfect crystal, and the semilocal search for the defect's structures."]}}